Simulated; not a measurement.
{"formula": "Er2O2Se", "space_group": "P-3m1", "property": "surface energy and band edges", "of": {"face": "(1 0 -1 0)", "termination": "half a plane of Se, with ErO at 1.09 Å beneath it as cut"}, "method": {"name": "r²SCAN on a slab, with HSE06 for the band edges that are marked so", "program": "our DFT code", "known_error": "In our tests on ten faces, ionisation energies were on average 0.4 eV off in HSE06 and 0.8 in r²SCAN, and up to 1.1 and 1.7 too low (MgO), and seven faces' affinities 0.3 and 0.4 eV off on average, and up to 0.9 and 1.2; the surface energy is untested."}, "notes": ["The cut leaves half of one plane on each side, and a face that ends in a whole plane can have very different values.", "The cut breaks 11.8 Er–Se (2.93 Å) and 7.9 Er–O (2.25 Å) bonds per nm², for the two new faces together.", "The band edges leave out the 4f levels of Er, which may really lie in the gap and set the ionisation energy or the affinity.", "The slab is bare and stoichiometric. A learned potential (PET-OMat) chose its cut and starting positions, from which r²SCAN relaxed it, with its middle held. A reconstruction may have been missed.", "The remaining notes are on the crystal's structure and ground state.", "Er is calculated as trivalent, with its 4f electrons held in the core, so their moment and levels are left out. Its PAW file is pslibrary's, regenerated with an added f projector that was set by agreement with VASP.", "The gap in r²SCAN is usually too narrow, but the 4f levels that are left out, above all Pr's and Tb's, can really lie inside a wide gap, and make the real one narrower still."], "structure": {"cell": {"a": 3.779, "c": 6.724}, "sites": [["Er", "2d", "1/3", "2/3", 0.2918], ["O", "2d", "1/3", "2/3", 0.6253], ["Se", "1a", 0, 0, 0]], "relaxed_in": "r²SCAN", "starting_structure": "a measured one from the Crystallography Open Database", "slab": {"atoms": 70, "thickness_A": 22.9, "surface_cell": {"a": 6.72, "b": 7.56, "gamma": 90.0}}}, "values": {"surface_energy_J_per_m2": 1.2, "ionisation_energy_eV": 5.85, "electron_affinity_eV": 3.3, "ionisation_energy_hse06_eV": 6.14, "electron_affinity_hse06_eV": 3.0, "gap_at_face_eV": 2.55, "tensile_surface_stress_averaged_over_directions_N_per_m": -0.1, "outer_atoms_move_out_from_slab_middle_A": {"Se": 0.22}}, "ground_state": {"method": "r²SCAN", "program": "our DFT code", "energy_above_hull_meV_per_atom": 0, "magnetic_order_without_4f_moments": "none"}, "notes_on_the_results": {"notes": ["The remaining notes are on the crystal's structure and ground state.", "An estimate puts this formula's other structure higher. It rests on a stored DFT result in VASP's r²SCAN, shifted by a fit to the scale of our DFT code's r²SCAN. Only the shift depends on a structure that a learned potential relaxed."]}, "run_times": {"this_property": ["The learned potential PET-OMat, first guess at the structure, which DFT may not use (5 atoms): 12 s on 4 vCPUs (AMD EPYC).", "The learned potential PET-OMat, screening and relaxations of candidate slabs, 3 runs (at most 128 atoms): from 22 s (1 face) to 2.9 min (13 faces) on 16 vCPUs, summing to 3.9 min.", "Our DFT code, r²SCAN relaxation in a fixed cell, 4 runs (cell with vacuum): from 16 s (25 atoms, 15 k-points, 4 steps) to 58 s (70 atoms, 9 k-points, 8 steps) on 16 vCPUs (AMD EPYC), summing to 2.5 min.", "Our DFT code, r²SCAN relaxation in a fixed cell, 2 runs (25 k-points, cell with vacuum): 12 s (15 atoms, 2 steps) and 15 s (10 atoms, 5 steps) on 4 vCPUs (AMD EPYC).", "Our DFT code, r²SCAN single point, 8 runs: from 5 s (5 atoms, 144 k-points) to 36 s (25 atoms, 18 k-points, cell with vacuum) on 4 vCPUs (AMD EPYC), summing to 1.8 min.", "Our DFT code, r²SCAN single point, 4 runs (cell with vacuum): from 15 s (50 atoms, 4 k-points) to 39 s (70 atoms, 9 k-points) on 16 vCPUs (AMD EPYC), summing to 1.8 min.", "Our DFT code, r²SCAN single point with band energies, 2 runs (cell with vacuum): 51 s (35 atoms, 18 k-points, bands at 32 k-points) and 64 s (70 atoms, 9 k-points, bands at 20 k-points) on 16 vCPUs (AMD EPYC).", "Our DFT code, r²SCAN single point with band energies, 3 runs: from 6 s (5 atoms, 144 k-points, bands at 1 k-point) to 16 s (15 atoms, 36 k-points, bands at 16 k-points, cell with vacuum) on 4 vCPUs (AMD EPYC), summing to 29 s.", "Our DFT code, HSE06 single point, 4 runs: from 12 s (5 atoms, 144 k-points) to 22 min (50 atoms, 4 k-points, cell with vacuum) on 16 vCPUs (AMD EPYC), summing to 28 min.", "Together these used 10 vCPU-hours.", "These runs were for 3 cuts of its faces together."]}}